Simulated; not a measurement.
{"formula": "V8Ga2Al", "space_group": "C2/m", "property": "Bader charges", "method": {"name": "r²SCAN, with Bader's analysis of the density", "program": "our DFT code", "known_error": "In our tests on over 100 crystals, our DFT code's and VASP's mean charges of an element differed by 0.01 e in the median, and by about 0.3 e at most, in perchlorates, where our DFT code's match a calculation with all the electrons."}, "notes": ["Sites are numbered by element in the order of the structure's list, and are given only where an element's atoms differ by 0.05 e or more.", "A Bader charge is not an oxidation state: in a salt it's usually smaller, and in an alloy it also counts how the atoms share the space.", "Our own script averages the atoms' charges, and gives any maximum of the density on a bond between two like atoms of a non-metal or metalloid to those atoms.", "Electrons between the atoms, as in an electride, count as an atom's unless the density has a maximum there.", "The remaining notes are on the crystal's structure and ground state.", "r²SCAN can give a metal moments that are too large, or that the real one lacks, and can choose the wrong order."], "structure": {"cell": {"a": 12.581, "b": 4.266, "c": 6.546, "beta": 119.4}, "sites": [["V", "4i", 0.0927, 0, 0.4525], ["V", "4i", 0.1792, 0, 0.8916], ["V", "4i", 0.3581, 0, 0.8139], ["V", "4i", 0.4641, 0, 0.2659], ["Ga", "4i", 0.2832, 0, 0.35], ["Al", "2a", 0, 0, 0]], "relaxed_in": "r²SCAN", "starting_structure": "a calculated one from the Alexandria database"}, "values": {"mean_charges_e": {"V": 0.25, "Ga": -0.98, "Al": -0.07}, "charges_of_unlike_sites_e": {"V1": 0.27, "V2": 0.26, "V3": 0.31, "V4": 0.18}, "mean_basin_volumes_Å3": {"V": 13.1, "Ga": 17.3, "Al": 13.9}}, "ground_state": {"method": "r²SCAN", "program": "our DFT code", "energy_above_hull_meV_per_atom": 63, "magnetic_order": "antiferromagnetic"}, "run_times": {"this_property": ["Our DFT code, r²SCAN single point with Bader charges (22 atoms, 324 k-points, spin-polarised): 1.8 min on 16 vCPUs (AMD EPYC)."]}}